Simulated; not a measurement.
{"step": "SiCl3N(CH3)2* → SiCl2N(CH3)2* + Cl*", "face": "CoSi₂(111)", "about": "Part of a network of reactions for the thermal atomic layer deposition of CoSi2 on itself. The slab was cut from the crystal at rev-vdW-DF2's lattice (a = 5.349 Å), and is 10.7 Å thick, with its lowest 50% of atoms held and Si outermost. In rev-vdW-DF2 it had the lowest surface energy of 18 endings of 9 low-index faces that aren't polar, each in its smallest cell, at chemical potentials midway between those of the film's equilibria with its two neighbouring solids. In rev-vdW-DF2's tests of this slab with Cl, CO and an adatom, a finer k-mesh than the energies' moved an energy of adsorption by up to 0.02 eV (1.6%), a wider cell (where the site was the same) by 0.01 eV (1.2%), and more held layers by 0.09 eV (7.5%), where the percentages are of those energies' mean size.", "method": "Plane-wave PAW DFT in our DFT code. rev-vdW-DF2 made the structures and vibrations, from starts that learned potentials proposed, and r²SCAN+rVV10, optB88-vdW and RPBE are single points on those structures. optB88-vdW is close kin to rev-vdW-DF2, so their agreement shows little, and RPBE has no dispersion, so it binds large fragments too weakly. A star marks what is adsorbed. Each fragment is alone in its cell on a clean face, where a film that grows is crowded and rough. Energies are electronic, with no zero-point energy unless they say so. The slab is Co36Si72, with its lowest 54 atoms held, in a cell of 1.12 nm² by 30 Å, with a dipole correction. Its k-mesh is 2×2 shifted for structures and 3×3 shifted for energies, which are extrapolated from a Gaussian smearing of 0.2 eV. Each energy had a search for lower electronic states. rev-vdW-DF2's also tested for a magnet, and the other methods have spin only where it found one. Wavenumbers are with the slab held still, so by the reduced mass the stretch of a bond to one of its atoms is too low, by up to about half where that atom is much the lighter. Reactants and products are each at their lowest found, and apart, from runs that aren't among those timed here. For a metal complex that any cycle doses, a whole silane, H2, O2, O3 and N2O, that is only among the forms in which it lands from the gas. Free molecules and solids were relaxed in rev-vdW-DF2 too, in cells and meshes of their own, and each method has one cutoff for them and the slab. Atoms count as bonded within 1.22 times the sum of their covalent radii plus 0.1 Å, and hollows of different stacking aren't told apart.", "search": "The learned potential PET-MAD began 18 scans and 40 guesses with the bonds half made, and refined the lowest, which it also tried at 24 other places. Another learned potential climbed from 32 copies of the lowest tops. DFT tried 2 of the lowest paths, and a lower one may exist. Moves between sites and conformers are taken to be faster than the step. One calculator jumped between all these structures, which is the likely cause of any warning on its trajectory's energy.", "known_errors": ["Against 15 barriers of small molecules on Ru, Rh, Ir and NiAl, derived from measurements (three are those of functionals that match molecular beams, one of them RPBE), the mean absolute error was 0.41 eV (46% of the mean size) in rev-vdW-DF2, 0.50 (55%) in r²SCAN+rVV10, 0.35 (39%) in optB88-vdW and 0.16 (18%) in RPBE. On average rev-vdW-DF2 put the 7 from the gas 0.56 eV (77%) too low, the 5 splittings on the surface 0.29 eV (31%) too low and the 3 recombinations 0.28 eV (22%) too high. In rev-vdW-DF2, 29 differences between them of over 0.2 eV (0.87 on average) were 58% off, and 86% had the right sign. So rev-vdW-DF2 missed our pass mark (0.2 eV and 25%, with differences under 50% off and 85% right in sign). RPBE met it. Trends between faces are barely tested. No measured case had a halogen, a precursor or a large ligand, or was on Mo or a silicide.", "A random 162 steps were searched again on PET-MAD alone, about three times as hard and from another seed. In rev-vdW-DF2 its top was over 0.1 eV lower (about 14% of a typical barrier) in 24, and that much higher in 11. Only 10 of the lower ones were converged saddles that lead to the products, and those were at most 0.5 eV lower.", "As a test of the program alone, VASP made r²SCAN+rVV10 single points on the same structures for 1099 steps of smaller fragments without spin. Its barriers differed from our DFT code's by a mean 0.004 eV (0.6% of their mean size), and by at most 0.03."], "outcome": "The top is a saddle that was converged on DFT's forces, with a negative curvature along its mode. DFT relaxations from its two sides gave the structures before and after it. Those could stop at 0.05 eV/Å, so either may be a shelf and no true minimum.", "top_above_the_reactants_eV": {"rev-vdW-DF2": 0.81, "r²SCAN+rVV10": 0.81, "optB88-vdW": 0.94, "RPBE": 1.32, "range": "0.51 eV, 53% of their mean size (0.13 eV without RPBE)"}, "top_above_the_free_molecule_eV": {"rev-vdW-DF2": 0.17, "r²SCAN+rVV10": 0.15, "optB88-vdW": 0.17, "RPBE": 1.69, "range": "1.54 eV, 283% of their mean size (0.02 eV without RPBE)", "signs": "agree"}, "reaction_energy_eV": {"rev-vdW-DF2": -1.11, "r²SCAN+rVV10": -1.38, "optB88-vdW": -0.91, "RPBE": -0.58, "range": "0.80 eV, 80% of their mean size (0.47 eV without RPBE)", "signs": "agree"}, "rates": {"about": "By transition-state theory, at kT/h over the highest in free energy of the top and the two sides, with no tunnelling, diffusion or count of equivalent paths. Where two fragments meet, a constant is per site, and is to be multiplied by both coverages. The adsorbate's atoms vibrate harmonically on a rigid slab, with imaginary modes and those under 50 cm⁻¹ raised to that, which understates the entropy of what is loosely bound.", "°C": [200, 300, 400], "forward": {"rev-vdW-DF2_zero_point_change_to_the_top_eV": -0.01, "rev-vdW-DF2_prefactor_over_the_top_at_300_°C_per_s": "3.0e+11", "log10_rate_constant_per_s": {"rev-vdW-DF2": [2.9, 4.4, 5.5], "r²SCAN+rVV10": [2.9, 4.4, 5.5], "optB88-vdW": [1.5, 3.3, 4.5], "RPBE": [-2.5, -0.1, 1.6], "range": [5.4, 4.5, 3.9], "range_without_RPBE": [1.4, 1.1, 1.0]}}, "backward": {"rev-vdW-DF2_zero_point_change_to_the_top_eV": -0.02, "rev-vdW-DF2_prefactor_over_the_top_at_300_°C_per_s": "8.5e+12", "log10_rate_constant_per_s": {"rev-vdW-DF2": [-7.3, -3.8, -1.3], "r²SCAN+rVV10": [-10.3, -6.2, -3.3], "optB88-vdW": [-6.6, -3.2, -0.8], "RPBE": [-7.2, -3.7, -1.2], "range": [3.7, 3.0, 2.5], "range_without_RPBE": [3.7, 3.0, 2.5]}}, "from_the_gas": {"about": "Of an ideal gas that is trapped at every collision, and then either leaves or takes this step, on 15 sites a nm².", "collisions_per_site_and_s_at_10_Pa": [6000.0, 5500.0, 5100.0], "log10_chance_per_collision": {"rev-vdW-DF2": [-8.6, -8.1, -7.7], "r²SCAN+rVV10": [-8.3, -7.8, -7.5], "optB88-vdW": [-8.5, -8.0, -7.7], "RPBE": [-24.7, -21.4, -19.0], "range": [16.4, 13.6, 11.5], "range_without_RPBE": [0.3, 0.3, 0.2]}}}, "in_rev-vdW-DF2": {"apart": {"SiCl3N(CH3)2*": "no bond to the slab", "SiCl2N(CH3)2*": "N to 1 Si; Si to 1 Co and 2 Si", "Cl*": "Cl to 1 Co and 1 Si"}, "along_the_path": {"before": {"eV_against_the_top_on_the_structures_mesh": -0.81, "parting_Si10–Cl13_Å": 2.04, "bonded": "no bond to the slab"}, "top": {"eV_against_the_top_on_the_structures_mesh": 0.0, "parting_Si10–Cl13_Å": 2.14, "bonded": "N to 1 Si"}, "after": {"eV_against_the_top_on_the_structures_mesh": -1.77, "parting_Si10–Cl13_Å": 3.86, "bonded": "N to 1 Si; Si to 1 Co and 2 Si; Cl to 1 Co and 1 Si"}}, "at_the_top": {"bonds_to_the_slab_Å": {"N5–Si(s)": [1.98]}, "own_bonds_Å": {"C1–N5": 1.5, "N5–C6": 1.5, "N5–Si10": 1.9, "Si10–Cl11": 2.18, "Si10–Cl12": 2.11, "Si10–Cl13": 2.14}, "bader_charge_e": -0.46, "bader_charges_e": {"C1": 0.24, "N5": -1.49, "C6": 0.26, "Si10": 2.39, "Cl11": -0.71, "Cl12": -0.71, "Cl13": -0.69}, "work_function_eV": {"clean": 5.15, "with_it": 5.01}, "largest_move_of_a_slab_atom_Å": 0.16, "wavenumbers_cm-1": "67i 32 41 52 81 83 115 151 216 224 232 252 261 268 292 309 364 394 497 512 547 836 971 1065 1086 1142 1197 1374 1401 1414 1427 1435 1447 2940 2941 3020 3025 3039 3059", "structure_Å": "C1 0.00 0.00 2.60; H2 0.38 0.98 2.29; H3 0.63 -0.78 2.14; H4 0.02 -0.10 3.69; N5 -1.41 -0.13 2.12; C6 -2.24 0.92 2.78; H7 -1.89 1.90 2.41; H8 -2.12 0.86 3.87; H9 -3.30 0.79 2.51; Si10 -1.95 -1.92 2.44; Cl11 -1.86 -1.65 4.60; Cl12 -4.04 -2.22 2.54; Cl13 -0.62 -3.59 2.64; Si(s) -1.54 -0.01 0.14"}}, "notes": ["SiCl3N(CH3)2* is taken as it lands from the gas, with no full bond from its Si to the slab. A form with one may be much lower, and may be the one in which it lands on another face.", "In RPBE the reactant lies above the free molecule at this structure, so that method's rates here mean little."], "run_times": ["a search for a fragment's poses with the learned potential PET-MAD (121 atoms): 1,281 s on 16 vCPUs (Intel Xeon).", "a search for a step's saddles with the learned potential PET-MAD (121 atoms): 1,561 s on 16 vCPUs (Intel Xeon).", "rev-vdW-DF2 search for a saddle and its ends in our DFT code, with the learned potential PET-MAD choosing the steps, 2 runs (121 atoms): 616 to 647 s each on 16 vCPUs (AMD EPYC).", "rev-vdW-DF2 relaxation of a slab in our DFT code (108 atoms): 32 s on 16 vCPUs (AMD EPYC).", "rev-vdW-DF2 single point on a slab in our DFT code, with a search for lower electronic states, 3 runs (108 to 121 atoms): 27 to 418 s each on 16 vCPUs (AMD EPYC).", "r²SCAN+rVV10 single point on a slab in our DFT code, with a search for lower electronic states, 2 runs (108 to 121 atoms): 159 to 334 s each on 16 vCPUs (AMD EPYC, Intel Xeon).", "optB88-vdW single point on a slab in our DFT code, with a search for lower electronic states, 2 runs (108 to 121 atoms): 43 to 74 s each on 16 vCPUs (AMD EPYC).", "RPBE single point on a slab in our DFT code, with a search for lower electronic states, 2 runs (108 to 121 atoms): 38 to 49 s each on 16 vCPUs (AMD EPYC).", "searches for saddles and their ends with a learned potential, and not DFT (121 atoms): 8 s on one shared H100.", "rev-vdW-DF2 force constants of an adsorbate by finite differences in our DFT code, 3 runs (121 atoms): 459 to 1,535 s each on 16 vCPUs (AMD EPYC, Intel Xeon)."]}